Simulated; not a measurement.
{"formula": "ZrCr5P3", "space_group": "P2_1/m", "property": "vacancy", "of": {"defect": "Zr vacancy", "ends_as": "Cr on Zr's site beside a vacancy of Cr", "charge": 0}, "method": {"name": "r²SCAN supercell, relaxed in a fixed cell", "program": "dft", "known_error": "In 25 pure metals the vacancy's energy was 0.3 eV from the measured one on average and up to 1.1 eV off; no alloy or metallic compound was checked, and of magnetic compounds only two oxides, whose O vacancies were 0.3 and 0.9 eV too high."}, "notes": ["Those differ slightly, which adds to the error of any difference between the runs, and can by itself fail a check.", "It is in an antiferromagnetic supercell of 108 atoms that repeats every 9.5 Å.", "In the compound the chemical potential of Zr is at most its element's, and wherever it is lower, the vacancy costs less by as much.", "The remaining notes are on the crystal's structure and ground state.", "r²SCAN puts the magnetic metals Cr, Fe and Co too low in energy beside many of their compounds, so one that has been made can seem unstable, most of all where that element is among its competing phases.", "r²SCAN can give a metal moments that are too large, or that the real one lacks, and can choose the wrong order.", "r²SCAN's large moments on Cr made several metals' volumes over 5% too large in our tests."], "values": {"formation_energy_with_its_atom_put_in_its_element_eV": 3.27, "the_same_with_no_atom_moved_eV": 3.75, "element_as": "ω-Zr (space group P6/mmm, lower in r²SCAN than its usual form)", "change_of_net_moment_muB": 5.8}, "structure": {"cell": {"a": 7.07, "b": 3.633, "c": 9.468, "beta": 99.87}, "sites": [["Zr", "2e", 0.1941, 0.25, 0.2789], ["Cr", "2e", 0.088, 0.25, 0.5928], ["Cr", "2e", 0.3723, 0.25, 0.0057], ["Cr", "2e", 0.4598, 0.25, 0.5778], ["Cr", "2e", 0.6828, 0.25, 0.2258], ["Cr", "2e", 0.8633, 0.25, 0.9932], ["P", "2e", 0.087, 0.25, 0.8344], ["P", "2e", 0.5699, 0.25, 0.8275], ["P", "2e", 0.7632, 0.25, 0.492]], "relaxed_in": "r²SCAN", "starting_structure": "a measured one from the Crystallography Open Database"}, "ground_state": {"method": "r²SCAN", "program": "dft", "energy_above_hull_meV_per_atom": 6, "magnetic_order": "antiferromagnetic"}, "notes_on_the_results": {"notes": ["Relaxing moves the nearest atoms: 6 P by 0.05 Å inwards on average; 10 Cr by between 2.89 Å inwards and 0.01 Å outwards. One Cr atom moves into the empty site and leaves its own, so the defect is an antisite beside a vacancy of Cr. The distances that shorten by 0.4 Å or more, to under 3.6 Å, are 2 Cr–Cr from 5.71 to 2.95 Å, 2 Cr–P from 4.22 to 2.65 Å, 1 Cr–Cr from 6.23 to 3.03 Å, 2 Cr–P from 5.33 to 2.73 Å, 1 Cr–Cr from 5.35 to 3.13 Å, 2 Cr–Cr from 4.32 to 3.26 Å and 1 more, which may include new bonds.", "A learned potential (PET-OMat) gave DFT its first guess, and found no other low minimum by pushing the atoms around this vacancy. The potential also relaxed nearby atoms of other elements into the empty site. Only its lowest result was a further starting structure for DFT, with one Cr moved in from 3.1 Å away. That led to the lowest form. A form with the site still empty could persist behind a barrier, which wasn't calculated. Such a search can miss a still lower form. Also relaxed: the same site from its first guess, 0.41 eV higher (its largest move is P's 0.04 Å)."]}, "run_times": {"this_property": ["The learned potential PET-OMat, relaxations of a supercell with a vacancy (107 atoms, 1 defect position): 55 s on 16 vCPUs (AMD EPYC).", "r²SCAN relaxation in a fixed cell (107 atoms, 12 k-points, spin-polarised, 5 steps): 3.9 min on 16 vCPUs (Intel Xeon).", "r²SCAN single point, 4 runs (spin-polarised): from 26 s (36 atoms, 36 k-points) to 18 min (107 atoms, 96 k-points) on 16 vCPUs, summing to 23 min.", "r²SCAN relaxation in a fixed cell, 3 runs (12 k-points, spin-polarised): from 11 min (107 atoms, 5 steps) to 12 min (107 atoms, 6 steps) on 16 vCPUs (Intel Xeon), summing to 34 min.", "r²SCAN single point (107 atoms, 12 k-points, spin-polarised): 6.0 min on 16 vCPUs (Intel Xeon).", "r²SCAN single point (107 atoms, 96 k-points, spin-polarised): 25 min on 32 vCPUs (Intel Xeon).", "r²SCAN single point (107 atoms, 12 k-points, spin-polarised): 24 min on 16 vCPUs (Intel Xeon).", "Together these used 38 vCPU-hours.", "Its runs, timed or not, include those on the perfect crystal, but not any shared ones behind its element's energy.", "Besides those, the learned potential PET-OMat, relaxations with an atom of another element moved into the empty site: 13 min on 16 vCPUs (Intel Xeon), for 64 vacancies at once."]}}